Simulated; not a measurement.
{"formula": "LiYF4", "space_group": "I4_1/a", "property": "an insulator's gap by self-consistent GW, with excitons in the screening", "method": {"name": "QSGW with the vertex, starting from the crystal as relaxed in r²SCAN", "program": "VASP 6.6.1; our DFT code", "as_run": ["QSGW with the vertex, by VASP on top of our DFT code's G₀W₀, on the structure that r²SCAN relaxed in our DFT code, without spin–orbit coupling or phonons. Starting from HSE06, the levels and orbitals are iterated in both G and the screening, first plainly and then with the attraction between electrons and holes in the screening."], "by_quantity": ["band gap, least direct gap: QSGW with the vertex"], "in_general": "Quasiparticle self-consistent GW, with a vertex that adds the attraction between electrons and holes to its screening, and so removes most of plain QSGW's excess. A like method missed measured gaps by 0.3 eV on average over 101 crystals (Großmann and colleagues, 2025). Spin–orbit coupling and phonons, which both narrow gaps, are left out. Our DFT code calculates the first step and VASP the further cycles. Our own scripts extrapolate the first step in plane waves and k-points, add the cycles' change, corrected for their coarse mesh, and interpolate onto denser bands.", "caveats": ["The vertex's step is from 16 k-points, with 38 filled bands and 16 empty ones. The numerical error is about ±0.58 eV, its largest part from the vertex's bands and cycles."]}, "notes": ["QSGW with the vertex, by VASP on top of our DFT code's G₀W₀, on the structure that r²SCAN relaxed in our DFT code, without spin–orbit coupling or phonons. Starting from HSE06, the levels and orbitals are iterated in both G and the screening, first plainly and then with the attraction between electrons and holes in the screening.", "The attraction between electrons and holes makes the electrons screen more strongly, and that is what narrows the gap."], "caution": "Some of these results are doubtful; see the notes after them.", "values": {"band_gap_by_QSGW_with_the_vertex_in_eV": 14.24, "least_direct_gap_by_QSGW_with_the_vertex_in_eV": 14.24}, "structure": {"origin_choice": 2, "cell": {"a": 5.158, "c": 10.728}, "sites": [["Li", "4a", 0, 0.25, 0.125], ["Y", "4b", 0, 0.25, 0.625], ["F", "16f", 0.1636, 0.0306, 0.7941]], "relaxed_in": "r²SCAN", "starting_structure": "a measured one from the Crystallography Open Database"}, "notes_on_the_results": {"notes": ["Band gap by QSGW with the vertex: 14.24 eV, direct, at Γ. Other k-points, in another valley or along a flat band, lie so near an edge in energy that whether the gap is direct is too close to tell.", "Between the two edge states HSE06 gives a gap of 10.34 eV, one step of GW from it gives 13.11, QSGW gives 14.76 and QSGW with the vertex gives 14.24."], "on_the_method": {"uncertainty_of_the_calculation": {"band gap": "0.58 eV"}}}, "run_times": {"this_calculation": ["Our DFT code, G₀W₀@HSE06 quasiparticle energies with their ground state, 2 runs (12 atoms, 366 bands, 100 eV screening cutoff): 4.2 min (16 k-points) and 8.2 min (32 k-points) on 4 vCPUs (AMD EPYC).", "Our DFT code, G₀W₀@r²SCAN quasiparticle energies with their ground state, 3 runs (12 atoms, 2×2×2 k-mesh): from 60 s (366 bands, 100 eV screening cutoff) to 3.5 min (729 bands, 165 eV screening cutoff) on 4 vCPUs (AMD EPYC), summing to 6.2 min.", "Our DFT code, G₀W₀@r²SCAN quasiparticle energies with their ground state (12 atoms, 2×2×2 k-mesh, 1,401 bands, 260 eV screening cutoff): 8.2 min on 16 vCPUs (AMD EPYC).", "Our DFT code, r²SCAN single point with band energies (12 atoms, 75 k-points, bands at 4 k-points): 3 s on 4 vCPUs (AMD EPYC)."]}}